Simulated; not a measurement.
{"formula": "MnIn2IO8", "space_group": "Cmmm", "property": "orbital make-up of the electronic states", "method": {"name": "r²SCAN, with Löwdin's projections of the states", "program": "our DFT code", "known_error": "In our tests on 61 crystals, our DFT code and VASP agreed within 0.05 eV on a centre and 1 point on a share nine times in ten, but another choice of orbitals often changes a share by 10 to 60% of itself, and typically moves a centre by 0.1 eV, or by 0.3 for an early metal's d and 0.7 for a metal's p."}, "notes": ["Our DFT code projects the states on free atoms' orbitals, made orthogonal by Löwdin's method, and our own script averages over energy, so counts and shares are approximate.", "A shell's centre is the mean energy of the middle 80% of its filled states, over all its element's atoms, and its marks are the means around their 10% and 90% points. Its count includes its share of the bonds, so a formally empty shell has one too.", "What a shell has below the lowest energy that is counted, as in the 2s bands of N, O and F, is left out, so its count can be short.", "Energies are from the valence-band top, and states are counted down to −12 eV, or −17 for In 5s. A shell may have gaps between its marks, so its centre is a mean and needn't be a level. Weight in a distant band can pull a mark far out, and the centre too.", "The shares of the highest filled and the lowest empty state are means over any states that are degenerate with them. Those within 0.3 eV can differ, since a flatter band nearby can outweigh that state.", "These states are calculated without spin–orbit coupling, which would split I 5p and In 5p.", "The remaining notes are on the crystal's structure and ground state.", "r²SCAN can choose the wrong magnetic order, or give one to a crystal that really has none."], "caution": "Some of these results are doubtful; see the notes after them.", "structure": {"cell": {"a": 6.497, "b": 6.893, "c": 6.415}, "sites": [["Mn", "2a", 0, 0, 0], ["In", "4l", 0, 0.5, 0.2435], ["I", "2d", 0, 0, 0.5], ["O", "4g", 0.2859, 0, 0], ["O", "4h", 0.2894, 0, 0.5], ["O", "8n", 0, 0.1802, 0.2784]], "relaxed_in": "r²SCAN", "starting_structure": "a calculated one from the Alexandria database"}, "values": {"filled_shells": {"Mn 3d": {"electrons_per_atom": 4.9, "centre_eV": -2.71, "lower_mark_eV": -5.0, "upper_mark_eV": -0.4}, "In 5s": {"electrons_per_atom": 0.5, "centre_eV": -6.01, "lower_mark_eV": -8.7, "upper_mark_eV": -3.1}, "In 5p": {"electrons_per_atom": 0.7, "centre_eV": -4.47, "lower_mark_eV": -7.7, "upper_mark_eV": -2.0}, "I 5p": {"electrons_per_atom": 1.4, "centre_eV": -7.37, "lower_mark_eV": -8.2, "upper_mark_eV": -5.2}, "O 2p": {"electrons_per_atom": 4.9, "centre_eV": -3.29, "lower_mark_eV": -6.6, "upper_mark_eV": -1.4}}, "shares_within_0.3_eV_of_the_valence_band_top_percent": {"Mn 3d": 49, "O 2p": 45, "I 5p": 1, "In 5p": 1, "the rest": 4}, "shares_within_0.3_eV_of_the_conduction_band_bottom_percent": {"O 2p": 35, "In 5s": 16, "Mn 3d": 6, "In 5p": 1, "the rest": 42}, "shares_of_the_highest_filled_state_percent": {"O 2p": 48, "Mn 3d": 47, "I 5p": 1, "the rest": 3}, "shares_of_the_lowest_empty_state_percent": {"O 2p": 31, "In 5s": 19, "Mn 3d": 5, "the rest": 45}}, "ground_state": {"method": "r²SCAN", "program": "our DFT code", "energy_above_hull_meV_per_atom": 80, "magnetic_order": "antiferromagnetic"}, "notes_on_the_results": {"notes": ["The rest of the states lies in shells that aren't named, such as most elements' outer s, or in no orbital, as between the atoms. At the conduction-band bottom it is so large that the named shells are a poor description. Most metals' empty p shells aren't projected on, so their neighbours' counts and shares take in part of that weight.", "The remaining notes are on the crystal's structure and ground state.", "Without a U, the gap in r²SCAN of a compound with moments on an open d shell can be several times too narrow."]}, "run_times": {"this_property": ["Our DFT code, r²SCAN single point with density of states (24 atoms, 96 k-points, 768-point k-mesh for the density of states, spin-polarised): 73 s on 16 vCPUs (Intel Xeon)."]}}